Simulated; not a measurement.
{"formula": "Cr2CoNi9", "space_group": "P4/mmm", "property": "plasma frequency and Fermi velocity", "method": {"name": "r²SCAN", "program": "Our DFT code and BoltzTraP2 26.3.1", "known_error": "In our tests on 28 metals, its plasma frequencies missed the measured ones by 13% in the median and were mostly too high, most of all in the magnets Fe and FeSn, at 1.7 and 2.6 times the measured."}, "notes": ["BoltzTraP2 interpolated the bands from 2464 irreducible k-points. The sums over the Fermi surface are at 300 K, without spin–orbit coupling. The plasma frequency is Drude's, unscreened. All electrons are taken to have one mean free path λ, which isn't calculated. Correlations that make electrons heavier are left out.", "These are the figures of the magnetic order that is given, and can change much with that order.", "The remaining notes are on the crystal's structure and ground state.", "r²SCAN puts the magnetic metals Cr, Fe and Co too low in energy beside many of their compounds, so one that has been made can seem unstable, most of all where that element is among its competing phases.", "r²SCAN can give a metal moments that are too large, or that the real one lacks, and can choose the wrong order."], "structure": {"cell": {"a": 3.524, "c": 10.582}, "sites": [["Cr", "2g", 0, 0, 0.3338], ["Co", "1a", 0, 0, 0], ["Ni", "1c", 0.5, 0.5, 0], ["Ni", "2e", 0, 0.5, 0.5], ["Ni", "2h", 0.5, 0.5, 0.3308], ["Ni", "4i", 0, 0.5, 0.1617]], "relaxed_in": "r²SCAN", "starting_structure": "a calculated one from the Alexandria database"}, "values": {"plasma_frequency_eV": 3.31, "rms_fermi_velocity_1e5_m_per_s": 1.91, "resistivity_times_mean_free_path_1e-16_ohm_m2": 10.6, "lowest_plasma_frequency_eV": 2.45, "highest_plasma_frequency_eV": 3.67, "resistivity_times_mean_free_path_along_best_axis_1e-16_ohm_m2": 8.74, "resistivity_times_mean_free_path_along_worst_axis_1e-16_ohm_m2": 18.2, "spin_polarisation_of_current_percent": 18}, "ground_state": {"method": "r²SCAN", "program": "our DFT code", "energy_above_hull_meV_per_atom": 32, "magnetic_order": "ferromagnetic"}, "repeats": [{"of": "a sum over the Fermi surface", "report": ["Fermi surface at 300 K, on the structure that our DFT code relaxed, by BoltzTraP2 on VASP's bands in r²SCAN without spin–orbit coupling.", "The plasma frequency is 3.81 eV in the ab plane and 2.68 along c, with a root mean square of 3.47. The root-mean-square velocity is 2.20 × 10⁵ m/s.", "With one mean free path for all electrons, the resistivity times that path is 8.59 × 10⁻¹⁶ Ω m² in the ab plane and 16.6 along c, with a harmonic mean of 10.2.", "The mean plasma frequency is 2.52 eV for the majority spin and 2.39 eV for the minority spin, which add in squares. In this sum the two have 0.51 and 0.54 states per eV and atom, with root-mean-square velocities of 2.29 and 2.11 × 10⁵ m/s. With one relaxation time, the current's spin polarisation is 5%, in favour of the majority spin.", "Each run chooses its own uniform k-mesh, which here has 32,448 points, so part of any difference from another run may be the mesh's."], "run_times": {"this_calculation": ["BoltzTraP2, band interpolation and Boltzmann transport, 5 runs (12 atoms, 28 bands): from 8 s (164 irreducible k-points) to 53 s (2,464 irreducible k-points) on 4 vCPUs, summing to 95 s."]}}], "notes_on_the_results": {"notes": ["The plasma frequency is 3.67 eV in the ab plane and 2.45 along c, with a root mean square of 3.31.", "The resistivity times λ is 8.74 × 10⁻¹⁶ Ω m² in the ab plane and 18.2 along c, with a harmonic mean of 10.6.", "The mean plasma frequency is 2.54 eV for the majority spin and 2.12 eV for the minority spin, which add in squares. In these sums the two spins have 0.58 and 0.68 states per eV and atom, with root-mean-square velocities of 2.16 and 1.66 × 10⁵ m/s. With one relaxation time, the current's spin polarisation is 18%, in favour of the majority spin."]}, "run_times": {"this_property": ["Our DFT code, r²SCAN single point with band energies, 19 runs (12 atoms, 726 k-points, spin-polarised): from 19 s (bands at 327 k-points) to 56 s (bands at 320 k-points) on 16 vCPUs, summing to 9.7 min.", "BoltzTraP2, band interpolation and Boltzmann transport, 5 runs (12 atoms, 27 bands): from 6 s (72 irreducible k-points) to 65 s (2,464 irreducible k-points) on 4 vCPUs (AMD EPYC), summing to 1.8 min.", "Together these used 2.7 vCPU-hours."]}}